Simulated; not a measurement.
{"series": "Binding of C₂H₆O₂, to give M(III) with 1 × ethylene glycol, at a net charge of +3", "what_changes": "the element M", "about": "These values are gathered from the members' own records, and the series may have further members that aren't given here. A pair of members is compared in the methods that have both. The methods disagree on it if two put it in opposite orders, each by more than any stated margin, and it's otherwise too close to tell if one is within that margin. Signs are counted likewise. A percentage is null where the mean size is within the margin. Agreement between methods doesn't show that they're right.", "quantities": [{"quantity": "log₁₀ K of binding, with 12 outer waters", "methods_and_checks": ["Single points in def2-TZVPD and SMD water, with any CCSD(T) in a local approximation (DLPNO) and near its basis limit, on B3LYP-D4's structures and vibrations of the lowest forms that a learned potential proposed, at 25 °C. Any CCSD(T) has ωB97M-V's outer waters. All methods share their arrangements, which scatter by about 6 kJ/mol a solute, so small differences between members may be chance. Against 553 binding constants that were measured, or follow from measured constants, ωB97M-V's values with 12 outer waters were 2.5 powers of ten off on average (50% of their mean size), with a mean error of +1.8. The other methods' average misses were: PBE0-D3(BJ) 3.3, r²SCAN-D4 2.9, CCSD(T) 2.5 (on 131). Between like-charged cases that differ only in the ion or the ligand, the 2741 changes were off by 67% of their measured mean size, and 92% of the 1754 of a power of ten or more had the right sign. Within one oxidation state, the 2708 changes were off by 67% of their measured mean size, and 92% of the 1736 of a power of ten or more had the right sign. The check of ωB97M-V, whose marks were 2 powers of ten, 50% and 85%, was missed."], "members": [{"member": "Al", "note": "[Al(H₂O)₆]³⁺ + C₂H₆O₂ ⇌ [Al(C₂H₆O₂)(H₂O)₅]³⁺ + H₂O.", "ωB97M-V": -1.4, "PBE0-D3(BJ)": -1.3, "r²SCAN-D4": -1.7, "CCSD(T)": -1.7}, {"member": "Fe", "note": "[Fe(H₂O)₆]³⁺ + C₂H₆O₂ ⇌ [Fe(C₂H₆O₂)(H₂O)₄]³⁺ + 2 H₂O.", "ωB97M-V": 0.7, "PBE0-D3(BJ)": 1.9, "r²SCAN-D4": 1.5}, {"member": "Ga", "note": "[Ga(H₂O)₆]³⁺ + C₂H₆O₂ ⇌ [Ga(C₂H₆O₂)(H₂O)₄]³⁺ + 2 H₂O.", "ωB97M-V": -1.0, "PBE0-D3(BJ)": 0.3, "r²SCAN-D4": -0.2, "CCSD(T)": -0.2}, {"member": "Ru", "note": "[Ru(H₂O)₆]³⁺ + C₂H₆O₂ ⇌ [Ru(C₂H₆O₂)(H₂O)₄]³⁺ + 2 H₂O.", "ωB97M-V": 0.9, "PBE0-D3(BJ)": 1.6, "r²SCAN-D4": 1.5}, {"member": "In", "note": "[In(H₂O)₆]³⁺ + C₂H₆O₂ ⇌ [In(C₂H₆O₂)(H₂O)₅]³⁺ + H₂O. Its record lists a doubt.", "ωB97M-V": -0.8, "PBE0-D3(BJ)": -0.9, "r²SCAN-D4": -1.1, "CCSD(T)": -0.9}, {"member": "Ce", "note": "[Ce(H₂O)₈]³⁺ + C₂H₆O₂ ⇌ [Ce(C₂H₆O₂)(H₂O)₆]³⁺ + 2 H₂O.", "ωB97M-V": 2.8, "PBE0-D3(BJ)": 3.6, "r²SCAN-D4": 2.8}], "agreement": {"margin": 0.5, "all methods": {"on_each_member's_sign": {"agree": 5, "disagree": 0, "too_close_to_tell": 1}, "on_each_pair's_order": {"agree": 11, "disagree": 0, "too_close_to_tell": 4}}, "PBE0-D3(BJ) against ωB97M-V": {"on_each_member's_sign": {"agree": 5, "disagree": 0, "too_close_to_tell": 1}, "on_each_pair's_order": {"agree": 11, "disagree": 0, "too_close_to_tell": 4}, "mean_difference": 0.667, "mean_absolute_difference_as_percent_of_the_mean_size": 55.3, "mean_absolute_difference_in_changes_between_members_as_percent_of_their_mean_size": 36.9}, "r²SCAN-D4 against ωB97M-V": {"on_each_member's_sign": {"agree": 5, "disagree": 0, "too_close_to_tell": 1}, "on_each_pair's_order": {"agree": 12, "disagree": 0, "too_close_to_tell": 3}, "mean_difference": 0.267, "mean_absolute_difference_as_percent_of_the_mean_size": 36.8, "mean_absolute_difference_in_changes_between_members_as_percent_of_their_mean_size": 33.3}, "CCSD(T) against ωB97M-V": {"on_each_member's_sign": {"agree": 2, "disagree": 0, "too_close_to_tell": 1}, "on_each_pair's_order": {"agree": 1, "disagree": 0, "too_close_to_tell": 2}, "mean_difference": 0.133, "mean_absolute_difference_as_percent_of_the_mean_size": 37.5, "mean_absolute_difference_in_changes_between_members_as_percent_of_their_mean_size": null}}}, {"quantity": "log₁₀ K of binding, with no outer waters", "methods_and_checks": ["Single points in def2-TZVPD and SMD water, with any CCSD(T) in a local approximation (DLPNO) and near its basis limit, on B3LYP-D4's structures and vibrations of the lowest forms that a learned potential proposed, at 25 °C. Each species' form was chosen by ωB97M-V, allowing for outer waters, and so needn't be its lowest without them, or in another method. Against 553 binding constants that were measured, or follow from measured constants, ωB97M-V's values with no outer waters were 9.3 powers of ten off on average (185% of their mean size), with a mean error of +9.3. The other methods' average misses were: PBE0-D3(BJ) 10.0, r²SCAN-D4 10.1, LC-ωPBE-D3(BJ) 10.4, CCSD(T) 9.1 (on 188). Between like-charged cases that differ only in the ion or the ligand, the 2741 changes were off by 121% of their measured mean size, and 93% of the 1754 of a power of ten or more had the right sign. Within one oxidation state, the 2708 changes were off by 120% of their measured mean size, and 93% of the 1736 of a power of ten or more had the right sign. The check of ωB97M-V, whose marks were 2 powers of ten, 50% and 85%, was missed."], "members": [{"member": "Al", "note": "[Al(H₂O)₆]³⁺ + C₂H₆O₂ ⇌ [Al(C₂H₆O₂)(H₂O)₅]³⁺ + H₂O.", "ωB97M-V": 1.1, "PBE0-D3(BJ)": 1.4, "r²SCAN-D4": 1.2, "LC-ωPBE-D3(BJ)": 1.3, "CCSD(T)": 0.8}, {"member": "Fe", "note": "[Fe(H₂O)₆]³⁺ + C₂H₆O₂ ⇌ [Fe(C₂H₆O₂)(H₂O)₄]³⁺ + 2 H₂O.", "ωB97M-V": 0.7, "PBE0-D3(BJ)": 0.6, "r²SCAN-D4": 0.9, "LC-ωPBE-D3(BJ)": 1.4}, {"member": "Ga", "note": "[Ga(H₂O)₆]³⁺ + C₂H₆O₂ ⇌ [Ga(C₂H₆O₂)(H₂O)₄]³⁺ + 2 H₂O.", "ωB97M-V": -0.3, "PBE0-D3(BJ)": -0.7, "r²SCAN-D4": -1.0, "LC-ωPBE-D3(BJ)": 0.3, "CCSD(T)": 0.5}, {"member": "Ru", "note": "[Ru(H₂O)₆]³⁺ + C₂H₆O₂ ⇌ [Ru(C₂H₆O₂)(H₂O)₄]³⁺ + 2 H₂O.", "ωB97M-V": 2.1, "PBE0-D3(BJ)": 1.9, "r²SCAN-D4": 2.0, "LC-ωPBE-D3(BJ)": 2.4}, {"member": "In", "note": "[In(H₂O)₆]³⁺ + C₂H₆O₂ ⇌ [In(C₂H₆O₂)(H₂O)₅]³⁺ + H₂O. Its record lists a doubt.", "ωB97M-V": -0.5, "PBE0-D3(BJ)": -0.3, "r²SCAN-D4": -0.3, "LC-ωPBE-D3(BJ)": -0.6, "CCSD(T)": -0.6}, {"member": "Ce", "note": "[Ce(H₂O)₈]³⁺ + C₂H₆O₂ ⇌ [Ce(C₂H₆O₂)(H₂O)₆]³⁺ + 2 H₂O.", "ωB97M-V": 0.0, "PBE0-D3(BJ)": -0.1, "r²SCAN-D4": -0.4, "LC-ωPBE-D3(BJ)": 0.6}], "agreement": {"margin": 0.5, "all methods": {"on_each_member's_sign": {"agree": 3, "disagree": 0, "too_close_to_tell": 3}, "on_each_pair's_order": {"agree": 9, "disagree": 1, "too_close_to_tell": 5}}, "PBE0-D3(BJ) against ωB97M-V": {"on_each_member's_sign": {"agree": 3, "disagree": 0, "too_close_to_tell": 3}, "on_each_pair's_order": {"agree": 10, "disagree": 0, "too_close_to_tell": 5}, "mean_difference": -0.05, "mean_absolute_difference_as_percent_of_the_mean_size": 27.7, "mean_absolute_difference_in_changes_between_members_as_percent_of_their_mean_size": 26.3}, "r²SCAN-D4 against ωB97M-V": {"on_each_member's_sign": {"agree": 3, "disagree": 0, "too_close_to_tell": 3}, "on_each_pair's_order": {"agree": 11, "disagree": 0, "too_close_to_tell": 4}, "mean_difference": -0.117, "mean_absolute_difference_as_percent_of_the_mean_size": 36.2, "mean_absolute_difference_in_changes_between_members_as_percent_of_their_mean_size": 36.3}, "LC-ωPBE-D3(BJ) against ωB97M-V": {"on_each_member's_sign": {"agree": 3, "disagree": 0, "too_close_to_tell": 3}, "on_each_pair's_order": {"agree": 11, "disagree": 0, "too_close_to_tell": 4}, "mean_difference": 0.383, "mean_absolute_difference_as_percent_of_the_mean_size": 53.2, "mean_absolute_difference_in_changes_between_members_as_percent_of_their_mean_size": 30.7}, "CCSD(T) against ωB97M-V": {"on_each_member's_sign": {"agree": 1, "disagree": 0, "too_close_to_tell": 2}, "on_each_pair's_order": {"agree": 1, "disagree": 0, "too_close_to_tell": 2}, "mean_difference": 0.133, "mean_absolute_difference_as_percent_of_the_mean_size": 63.2, "mean_absolute_difference_in_changes_between_members_as_percent_of_their_mean_size": 68.8}}}, {"quantity": "the product's shortest bond from the centre to that ligand, in Å", "methods_and_checks": ["B3LYP-D4 in C-PCM water, with no outer waters. Each species' form was chosen by ωB97M-V, allowing for outer waters, and so needn't be its lowest without them, or in another method."], "members": [{"member": "Al", "note": "In [Al(C₂H₆O₂)(H₂O)₅]³⁺.", "B3LYP-D4": 1.924}, {"member": "Fe", "note": "In [Fe(C₂H₆O₂)(H₂O)₄]³⁺.", "B3LYP-D4": 2.035}, {"member": "Ga", "note": "In [Ga(C₂H₆O₂)(H₂O)₄]³⁺.", "B3LYP-D4": 2.008}, {"member": "Ru", "note": "In [Ru(C₂H₆O₂)(H₂O)₄]³⁺.", "B3LYP-D4": 2.033}, {"member": "In", "note": "In [In(C₂H₆O₂)(H₂O)₅]³⁺.", "B3LYP-D4": 2.223}, {"member": "Ce", "note": "In [Ce(C₂H₆O₂)(H₂O)₆]³⁺.", "B3LYP-D4": 2.576}]}]}